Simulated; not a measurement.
{"formula": "Rb2PaUS6", "space_group": "Fm-3m", "property": "effective masses", "method": {"name": "r²SCAN+rVV10 without spin–orbit coupling or phonons, as the bare bands' conductivity masses, averaged over each edge's carriers at 300 K", "program": "The DFT code and BoltzTraP2 26.3.1", "known_error": "We have no test on magnets or on f bands, whose masses depend strongly on the functional."}, "notes": ["The distance to the next band is the least at one k-point, among the states within 0.1 eV of the edge.", "The masses are averaged over magnetic domains.", "Spin–orbit coupling splits a degenerate valence top, and in our tests on nine cubic crystals made the holes' density-of-states mass 1.8 times lighter.", "The moments are held in their order, which a real crystal may have lost at 300 K. Another order, even of nearly the same energy, can halve or double a heavy mass.", "In reality an actinide's 5f bands are much changed by spin–orbit coupling and by correlation, which are left out, so the figures for any edge that is made of them are only a rough guide.", "The remaining notes are on the crystal's structure and ground state.", "Few compounds of Pa have been made, so a missing competing phase is likelier than usual.", "A partly filled 5f shell has several states in r²SCAN, and a calculation can end in one that is up to 0.1 eV per atom above the lowest, with another gap and another ranking of the magnetic orders.", "The ground state's moments on uranium are the spins alone, without the orbital moments that spin–orbit coupling brings. The real moments on uranium, and their order, may be quite different, or they may vanish.", "r²SCAN puts the filled 5f levels of uranium too high and the empty ones too low, so the real gap may be much wider than r²SCAN's.", "With spin–orbit coupling a gap in r²SCAN+rVV10 is usually too narrow, so it needn't be nearer the real one than the gap without.", "r²SCAN+rVV10 can choose the wrong magnetic order, or give one to a crystal that really has none."], "structure": {"cell": {"a": 10.424}, "sites": [["Rb", "8c", 0.25, 0.25, 0.25], ["Pa", "4a", 0, 0, 0], ["U", "4b", 0.5, 0.5, 0.5], ["S", "24e", 0.251, 0, 0]], "relaxed_in": "r²SCAN+rVV10", "starting_structure": "a calculated one from the Alexandria database"}, "values": {"electron_mass_mₑ": 2.8, "electron_density_of_states_mass_mₑ": 3.2, "effective_density_of_conduction_states_at_300_K_per_cm3": 1.5e+20, "distance_to_the_next_conduction_band_of_its_spin_eV": 0.0, "hole_mass_mₑ": 0.63, "hole_density_of_states_mass_mₑ": 3.2, "effective_density_of_valence_states_at_300_K_per_cm3": 1.5e+20, "distance_to_the_next_valence_band_of_its_spin_eV": 0.0}, "ground_state": {"method": "r²SCAN+rVV10", "program": "dft", "energy_above_hull_meV_per_atom": 1, "magnetic_order": "antiferromagnetic"}, "notes_on_the_results": {"notes": ["Three bands of one spin meet at the valence top, to within 5 meV.", "The magnetic cell is twice as large as the crystal's primitive cell. That folds the bands, so the next band can be the same one, brought from another wavevector."]}, "run_times": {"this_property": ["r²SCAN+rVV10 single point with band energies, 7 runs (20 atoms, 64 k-points, spin-polarised): from 14 s (bands at 1 k-point) to 1.7 min (bands at 320 k-points) on 16 vCPUs, summing to 7.5 min.", "BoltzTraP2, band interpolation and Boltzmann transport (20 atoms, 30 bands, 621 irreducible k-points): 21 s on 4 vCPUs (AMD EPYC).", "Together these used 2.0 vCPU-hours."]}}